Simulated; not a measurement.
{"formula": "PbNiPuO6", "space_group": "P-31c", "property": "Bader charges", "method": {"name": "r²SCAN+U (U = 2.4 eV on Ni and 1 eV on Pu), with Bader's analysis of the density", "program": "our DFT code", "known_error": "In our tests on over 100 crystals, our DFT code's and VASP's mean charges of an element differed by 0.01 e in the median, and by about 0.3 e at most, in perchlorates, where our DFT code's match a calculation with all the electrons."}, "notes": ["A Bader charge is not an oxidation state: in a salt it's usually smaller, and in an alloy it also counts how the atoms share the space.", "Our own script averages the atoms' charges, and gives any maximum of the density on a bond between two like atoms of a non-metal or metalloid to those atoms.", "The values leave out spin–orbit coupling.", "The remaining notes are on the crystal's structure and ground state.", "In our tests on oxides, the gap in r²SCAN with a U missed measured ones by 0.5 eV on average, and was about as often too wide as too narrow.", "With spin–orbit coupling a gap in r²SCAN+U is usually too narrow, so it needn't be nearer the real one than the gap without.", "r²SCAN+U can choose the wrong magnetic order, or give one to a crystal that really has none."], "caution": "The crystal's structure or ground state is in some doubt; see the notes after the results.", "values": {"mean_charges_e": {"Pb": 2.19, "Ni": 1.37, "Pu": 2.69, "O": -1.04}, "mean_basin_volumes_Å3": {"Pb": 14.2, "Ni": 8.5, "Pu": 13.6, "O": 12.8}}, "structure": {"cell": {"a": 5.251, "c": 9.501}, "sites": [["Pb", "2b", 0, 0, 0], ["Ni", "2c", "1/3", "2/3", 0.25], ["Pu", "2d", "2/3", "1/3", 0.25], ["O", "12i", -0.0014, 0.3445, 0.6313]], "relaxed_in": "r²SCAN+U (U = 2.4 eV on Ni and 1 eV on Pu)", "starting_structure": "a calculated one from the Alexandria database"}, "ground_state": {"method": "r²SCAN+U", "program": "our DFT code", "energy_above_hull_meV_per_atom": 143, "magnetic_order": "antiferromagnetic"}, "notes_on_the_results": {"notes": ["The remaining notes are on the crystal's structure and ground state.", "The ground state's moments on plutonium are the spins alone, without the orbital moments that spin–orbit coupling brings. The real moments on plutonium, and their order, may be quite different, or they may vanish."]}, "run_times": {"this_property": ["Our DFT code, r²SCAN+U single point with Bader charges (18 atoms, 196 k-points, spin-polarised): 47 s on 16 vCPUs (Intel Xeon)."]}}